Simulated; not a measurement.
{"formula": "La12Ru6Sn", "space_group": "Im-3", "property": "Mössbauer parameters", "of": {"nucleus": "99Ru"}, "method": {"name": "r²SCAN", "program": "dft", "known_error": "In our tests its isomer shifts missed 11 measured ones by 0.06 mm/s on average, of a range of 1.9."}, "notes": ["The parameters are for atoms at rest. Velocities are for the γ ray of 89.4 keV. The coupling is eQVzz, for the excited level's tabulated quadrupole moment Q of +231 mb (Stone, IAEA, INDC(NDS)-0833, 2021).", "The isomer shift is against Ru metal, from the density at the nucleus by a straight line that is fitted to the measured shifts of 11 sites. Four of those are complex ions, which we calculated in salts of our own choice. We haven't compared this nucleus's calculated couplings with measured ones.", "Spin–orbit coupling is left out, which can move the gradients at and beside Sn. In our tests it moved some heavy elements' by next to nothing, and Bi's in Bi₂Se₃ by over half.", "Where the asymmetry is near 1, the signs and Vzz's axis say little."], "values": {"sites": {"Ru": {"isomer_shift_mm_per_s": 0.04, "quadrupole_coupling_mm_per_s": 0.47, "Vzz_1e21_V_per_m2": 6.06, "asymmetry": 0.81, "Vzz_axis": "along ⟨100⟩"}}}, "structure": {"cell": {"a": 10.304}, "sites": [["La", "24g", 0, 0.1949, 0.3115], ["Ru", "12e", 0.1334, 0, 0.5], ["Sn", "2a", 0, 0, 0]], "relaxed_in": "r²SCAN", "starting_structure": "a calculated one from the Alexandria database"}, "ground_state": {"method": "r²SCAN", "program": "dft", "energy_above_hull_meV_per_atom": 86, "magnetic_order": "none"}, "notes_on_the_results": {"notes": ["By Löwdin's projections, Ru's d orbitals hold 7.54 electrons, and dxy + dx²−y² − (dxz + dyz)/2 − dz² is −0.09, with z along the axis of Vzz. These counts move charge from anions to cations, so they compare only between sites with like neighbours, and to about 0.03 electron. A positive imbalance makes Vzz more positive, but uneven p orbitals, which aren't counted, often outweigh it."]}, "run_times": {"this_property": ["r²SCAN single point with electric field gradients, 2 runs (19 atoms): 14 s (6×6×6 k-mesh) and 19 s (7×7×7 k-mesh) on 16 vCPUs (Intel Xeon).", "r²SCAN single point (19 atoms, 6×6×6 k-mesh): 11 s on 16 vCPUs (AMD EPYC).", "Together these used 12 vCPU-minutes."]}}